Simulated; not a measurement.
{"formula": "Ba2YWO6", "space_group": "C2/m", "property": "refractive index and optical absorption", "method": {"name": "r²SCAN+U by independent particles, moved to HSE06's gap, without excitons, local fields, phonons or spin–orbit coupling", "program": "dft", "known_error": "We have no test on magnets, and in our tests on 54 other crystals with direct gaps over 1.2 eV, it missed the refractive index measured below the gap by 3% on average."}, "notes": ["Those differ slightly, which adds to the error of any difference between the runs, and can by itself fail a check.", "In a magnet one shift for all transitions is crude, and those within an ion's own shell, which colour many such crystals, are missing. If p, d or f levels of W form a band edge, spin–orbit coupling mixes them, which can brighten a weak or forbidden transition, though not one that parity forbids, and can shrink the spread between polarisations.", "Spin–orbit coupling, which is left out, may change the gap and this spectrum.", "The onsets share the error of HSE06's gap. In our one test on a magnet of a 4d or 5d metal HSE06's gap was about 2 eV wider than the measured one, and in 44 magnetic insulators of 3d metals it missed by 0.7 eV on average.", "The remaining notes are on the crystal's structure and ground state.", "The gap in r²SCAN+U may be too narrow, but a U on Mo or W can also open a gap in a crystal that is really a metal.", "The magnetic orders were compared without spin–orbit coupling, which is strong on W, and can change which is lowest.", "r²SCAN+U can choose the wrong magnetic order, or give one to a crystal that really has none.", "A U can give moments to a compound with one d electron that really has none, as it does the metal SrVO₃, and VO₂, whose ions really pair."], "caution": "Some of these results are doubtful; see the notes after them.", "values": {"refractive_index_at_long_wavelengths": 2.17, "electronic_permittivity": 4.72, "refractive_index_at_589_nm": 2.3, "refractive_index_at_589_nm_by_polarisation": {"nearly perpendicular to the ab plane": 2.25, "at 4° from a": 2.32, "along b": 2.33}, "birefringence_at_long_wavelengths": 0.009, "birefringence_at_589_nm": 0.083, "abbe_number": null, "onset_of_direct_absorption_at_1_per_μm_eV": 2.61, "onset_above_band_gap_eV": 1.7, "onset_of_direct_absorption_at_10_per_μm_eV": 2.69, "direct_absorption_at_589_nm_per_μm": 0.081, "efficiency_of_an_ideal_solar_cell_0.5_μm_thick_by_direct_absorption_percent": 5.0}, "structure": {"cell": {"a": 8.467, "b": 8.5, "c": 5.923, "beta": 135.49}, "sites": [["Ba", "4g", 0, 0.2512, 0], ["Y", "2c", 0, 0, 0.5], ["W", "2d", 0, 0.5, 0.5], ["O", "4h", 0, 0.2623, 0.5], ["O", "4i", 0.2496, 0, 0.04], ["O", "4i", 0.2832, 0, 0.5416]], "relaxed_in": "r²SCAN+U (U = 3 eV on W)", "starting_structure": "a calculated one from the Alexandria database"}, "ground_state": {"method": "r²SCAN+U", "program": "dft", "energy_above_hull_meV_per_atom": 0, "magnetic_order": "antiferromagnetic"}, "notes_on_the_results": {"notes": ["Every transition is moved down by 0.09 eV, which makes the least direct gap 0.93 eV, as in HSE06. The band gap in HSE06 is 0.90 eV, and without phonons nothing is absorbed between the two.", "The transition across r²SCAN+U's least direct gap is forbidden or nearly so: its Kane energy 2|p|²/m is under 0.01 eV. The first transition at that point whose mean Kane energy is 1 eV or more lies 2.91 eV higher.", "Direct absorption that is under 1 per μm, but can still matter in a thick piece, begins at the least direct gap of 0.93 eV.", "Some polarisation reaches 1 per μm at 2.49 eV, but from 3.03 to 3.52 eV none does, and only at 3.67 eV do they all. The first polarisation lies at 6° from a and the last along b, 89° apart. In between, the strongest absorption falls back to 0.27 per μm, at 3.11 eV.", "Up to 8 eV, the mean ε₂, smoothed, has peaks of 2.1 at 2.8 eV, 3.8 at 5.0 eV, 4.3 at 5.5 eV and 5.0 at 7.1 eV.", "Light of 589 nm lies above the direct gap, so the index there is the real part of a complex one, which we haven't tested and which can change fast with the wavelength. The mean index rises by 0.2076 from 656 to 486 nm, for an Abbe number of 6.3, which doesn't count, since the crystal absorbs at or near those wavelengths.", "Sunlight (AM1.5G) offers 52.1 mA/cm² above the band gap of 0.90 eV, of which a film 500 nm thick on a mirror, with no reflection at its front, absorbs 9.6. With only the radiative loss of a perfect absorber with that gap, a film's efficiency would be 5.0%.", "A weaker band lies below the main absorption, and the onset at 1 per μm may be either's.", "HSE06 can hold up moments and open a false gap in a compound of a 4d or 5d metal that is really a metal, as many ruthenates and molybdates are.", "The remaining notes are on the crystal's structure and ground state.", "The lowest calculated mixture of competing phases rests on the fitted energy of W, with which that metal's compounds are usually off by 0.1 eV for each of its atoms, and seldom by over 0.3. Alloys and other metal-rich compounds of W are left out in r²SCAN+U, and one of them might lower the mixture."]}, "run_times": {"this_property": ["HSE06 single point with band energies (20 atoms, 24 k-points, bands at 6 k-points, spin-polarised): 76 s on 16 vCPUs (AMD EPYC).", "PBEsol+U single point, 2 runs (20 atoms, 8 k-points, spin-polarised): 11 to 12 s each on 4 vCPUs (AMD EPYC).", "PBEsol+U search for the lowest filling of the orbitals (20 atoms, 8 k-points, spin-polarised, light settings): 83 s on 4 vCPUs (AMD EPYC).", "HSE06 single point with band energies (20 atoms, 24 k-points, bands at 6 k-points, spin-polarised): 5.6 min on 16 vCPUs (AMD EPYC).", "r²SCAN+U single point with independent-particle optics, 2 runs (20 atoms, 150 k-points, spin-polarised): 45 s (1 k-point for the optics, 67 empty bands) and 55 min (103 empty bands) on 16 vCPUs (AMD EPYC).", "Together these used 17 vCPU-hours."]}}